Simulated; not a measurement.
{"step": "Mo(NH3)F4* → Mo(NH2)(HF)F3*", "face": "β-Mo₂N(001)", "about": "Part of a network of reactions for the thermal atomic layer deposition of Mo2N on itself. The slab was cut from the crystal at rev-vdW-DF2's lattice (a = 4.244, c = 7.987 Å), and is 10.3 Å thick, with its lowest 67% of atoms held and Mo and N outermost. In rev-vdW-DF2 it had the lowest surface energy of 12 endings with the film's own formula, of 8 low-index faces that aren't polar, each in its smallest cell. In rev-vdW-DF2's tests of this slab with Cl, CO and an adatom, a finer k-mesh than the energies' moved an energy of adsorption by up to 0.03 eV (1.3%), a wider cell (where the site was the same) by 0.01 eV (0.4%), and more held layers by 0.01 eV (0.6%), where the percentages are of those energies' mean size. In rev-vdW-DF2 3.5% of the bulk crystal's phonon modes are imaginary, down to 125i cm⁻¹, so it may distort, though this slab didn't. By that functional's static energies this ending would take up more N wherever the film is stable, so a lone fragment here binds to a face that would probably be partly covered. Vibrations are taken on a rigid slab, so by the reduced mass the stretch of a bond to one of its N, other than H's, can be a quarter or more too low. The film is taken to be this form of the crystal, though it may grow in another, or be amorphous.", "method": "Plane-wave PAW DFT in our DFT code. rev-vdW-DF2 made the structures and vibrations, from starts that learned potentials proposed, and r²SCAN+rVV10, optB88-vdW and RPBE are single points on those structures. optB88-vdW is close kin to rev-vdW-DF2, so their agreement shows little, and RPBE has no dispersion, so it binds large fragments too weakly. A star marks what is adsorbed. Each fragment is alone in its cell on a clean face, where a film that grows is crowded and rough. Energies are electronic, with no zero-point energy unless they say so. The slab is Mo72N36, with its lowest 72 atoms held, in a cell of 1.08 nm² by 27.5 Å, with a dipole correction. Its k-mesh is 2×2 shifted for structures and 3×3 shifted for energies, which are extrapolated from a Gaussian smearing of 0.2 eV. Each energy had a search for lower electronic states. rev-vdW-DF2's also tested for a magnet, and the other methods have spin only where it found one. Wavenumbers are with the slab held still, so by the reduced mass the stretch of a bond to one of its atoms is too low, by up to about half where that atom is much the lighter. Reactants and products are each at their lowest found, and apart, from runs that aren't among those timed here. Atoms count as bonded within 1.22 times the sum of their covalent radii plus 0.1 Å, and hollows of different stacking aren't told apart.", "search": "The learned potential PET-MAD began 18 scans and 40 guesses with the bonds half made, and refined the lowest, which it also tried at 24 other places. Another learned potential climbed from 32 copies of the lowest tops. DFT tried 3 of the lowest paths, and a lower one may exist. Moves between sites and conformers are taken to be faster than the step. One calculator jumped between all these structures, which is the likely cause of any warning on its trajectory's energy.", "known_errors": ["Against 15 barriers of small molecules on Ru, Rh, Ir and NiAl, derived from measurements (three are those of functionals that match molecular beams, one of them RPBE), the mean absolute error was 0.41 eV (46% of the mean size) in rev-vdW-DF2, 0.50 (55%) in r²SCAN+rVV10, 0.35 (39%) in optB88-vdW and 0.16 (18%) in RPBE. On average rev-vdW-DF2 put the 7 from the gas 0.56 eV (77%) too low, the 5 splittings on the surface 0.29 eV (31%) too low and the 3 recombinations 0.28 eV (22%) too high. In rev-vdW-DF2, 29 differences between them of over 0.2 eV (0.87 on average) were 58% off, and 86% had the right sign. So rev-vdW-DF2 missed our pass mark (0.2 eV and 25%, with differences under 50% off and 85% right in sign). RPBE met it. Trends between faces are barely tested. No measured case had a halogen, a precursor or a large ligand, or was on Mo or a silicide.", "In all 26 whole reactions that were checked against tabulated enthalpies (of metal halides, carbonyls and RuO₄), all four methods put the way from the gaseous precursor to the film too far uphill, by a mean 1.6 to 1.9 eV a molecule (47% to 57% of the mean size). Their spread doesn't show this error, and how it's shared among the steps is unknown.", "A random 162 steps were searched again on PET-MAD alone, about three times as hard and from another seed. In rev-vdW-DF2 its top was over 0.1 eV lower (about 14% of a typical barrier) in 24, and that much higher in 11. Only 10 of the lower ones were converged saddles that lead to the products, and those were at most 0.5 eV lower.", "As a test of the program alone, VASP made r²SCAN+rVV10 single points on the same structures for 1099 steps of smaller fragments without spin. Its barriers differed from our DFT code's by a mean 0.004 eV (0.6% of their mean size), and by at most 0.03."], "outcome": "The top is a saddle that was converged on DFT's forces, with a negative curvature along its mode. DFT relaxations from its two sides gave the structures before and after it. Those could stop at 0.05 eV/Å, so either may be a shelf and no true minimum.", "top_above_the_reactants_eV": {"rev-vdW-DF2": 1.07, "r²SCAN+rVV10": 1.18, "optB88-vdW": 1.15, "RPBE": 1.18, "range": "0.11 eV, 10% of their mean size (0.11 eV without RPBE)"}, "reaction_energy_eV": {"rev-vdW-DF2": 0.78, "r²SCAN+rVV10": 0.91, "optB88-vdW": 0.84, "RPBE": 0.84, "range": "0.13 eV, 15% of their mean size (0.13 eV without RPBE)", "signs": "agree"}, "rates": {"about": "By transition-state theory, at kT/h over the highest in free energy of the top and the two sides, with no tunnelling, diffusion or count of equivalent paths. Where two fragments meet, a constant is per site, and is to be multiplied by both coverages. The adsorbate's atoms vibrate harmonically on a rigid slab, with imaginary modes and those under 50 cm⁻¹ raised to that, which understates the entropy of what is loosely bound.", "°C": [200, 300, 400], "forward": {"rev-vdW-DF2_zero_point_change_to_the_top_eV": -0.13, "rev-vdW-DF2_prefactor_over_the_top_at_300_°C_per_s": "7.8e+11", "log10_rate_constant_per_s": {"rev-vdW-DF2": [1.9, 3.6, 4.8], "r²SCAN+rVV10": [0.7, 2.7, 4.0], "optB88-vdW": [1.0, 2.9, 4.2], "RPBE": [0.8, 2.7, 4.1], "range": [1.2, 0.9, 0.8], "range_without_RPBE": [1.2, 0.9, 0.8]}}, "backward": {"rev-vdW-DF2_zero_point_change_to_the_top_eV": -0.07, "rev-vdW-DF2_prefactor_over_the_top_at_300_°C_per_s": "1.3e+12", "log10_rate_constant_per_s": {"rev-vdW-DF2": [9.9, 10.2, 10.5], "r²SCAN+rVV10": [10.1, 10.4, 10.6], "optB88-vdW": [9.6, 10.1, 10.3], "RPBE": [9.4, 9.8, 10.1], "range": [0.7, 0.6, 0.5], "range_without_RPBE": [0.5, 0.3, 0.3]}}}, "in_rev-vdW-DF2": {"apart": {"Mo(NH3)F4*": "Mo to 4 Mo; F to 1 Mo (×4)", "Mo(NH2)(HF)F3*": "Mo to 4 Mo; F to 1 Mo (×3); N to 1 Mo"}, "along_the_path": {"before": {"eV_against_the_top_on_the_structures_mesh": -0.33, "parting_N6–H7_Å": 1.04, "forming_F2–H7_Å": 1.86, "bonded": "Mo to 4 Mo; F to 1 Mo (×3); N to 1 Mo"}, "top": {"eV_against_the_top_on_the_structures_mesh": 0.0, "parting_N6–H7_Å": 1.37, "forming_F2–H7_Å": 1.12, "bonded": "Mo to 4 Mo; F to 1 Mo (×3); N to 1 Mo"}, "after": {"eV_against_the_top_on_the_structures_mesh": -0.05, "parting_N6–H7_Å": 1.84, "forming_F2–H7_Å": 0.97, "bonded": "Mo to 4 Mo; F to 1 Mo (×3); N to 1 Mo"}}, "at_the_top": {"bonds_to_the_slab_Å": {"Mo1–Mo(s)": [2.71, 2.79, 2.83, 2.84], "F3–Mo(s)": [2.11], "F4–Mo(s)": [2.11], "F5–Mo(s)": [2.1], "N6–Mo(s)": [2.29]}, "own_bonds_Å": {"Mo1–F2": 2.21, "Mo1–F3": 2.04, "Mo1–F4": 2.03, "Mo1–F5": 2.05, "Mo1–N6": 2.19, "Mo1–H7": 2.13, "F2–H7": 1.12, "N6–H8": 1.03, "N6–H9": 1.03}, "bader_charge_e": -1.15, "bader_charges_e": {"Mo1": 1.43, "F2": -0.69, "F3": -0.67, "F4": -0.67, "F5": -0.68, "N6": -1.21, "H7": 0.6, "H8": 0.37, "H9": 0.37}, "work_function_eV": {"clean": 4.15, "with_it": 4.54}, "d_band_centre_of_the_bonded_atoms_when_clean_eV": -0.3, "moment_of_the_cell_μB": 0.87, "largest_move_of_a_slab_atom_Å": 0.11, "wavenumbers_cm-1": "525i 87 94 131 143 164 171 198 202 224 330 336 336 368 456 469 480 495 543 726 729 824 1278 1484 1661 3307 3390", "structure_Å": "Mo1 0.00 0.00 1.63; F2 -0.30 0.29 3.80; F3 -1.43 -1.44 1.83; F4 1.45 1.41 1.84; F5 1.43 -1.44 1.87; N6 -1.51 1.52 2.10; H7 -0.98 0.98 3.25; H8 -2.51 1.35 2.23; H9 -1.32 2.52 2.24; Mo(s) -1.46 -1.50 -0.28; Mo(s) 1.52 1.46 -0.28; Mo(s) -1.41 1.42 -0.19; Mo(s) 1.48 -1.48 -0.22"}}, "doubts": ["Some of these results are doubtful; see the notes after them."], "notes_on_the_results": {"doubts": ["Mo(NH3)F4* has a moment in r²SCAN+rVV10 that differs from rev-vdW-DF2's by over 2 μB, so that energy may include the slab's own magnetism.", "Mo(NH2)(HF)F3* has a moment in r²SCAN+rVV10 that differs from rev-vdW-DF2's by over 2 μB, so that energy may include the slab's own magnetism.", "The top has a moment in r²SCAN+rVV10 that differs from rev-vdW-DF2's by over 2 μB, so that energy may include the slab's own magnetism."]}, "run_times": ["a search for a fragment's poses with the learned potential PET-MAD (117 atoms): 941 s on 16 vCPUs (Intel Xeon).", "a search for a step's saddles with the learned potential PET-MAD (117 atoms): 2,489 s on 16 vCPUs (AMD EPYC).", "rev-vdW-DF2 search for a saddle and its ends in our DFT code, with the learned potential PET-MAD choosing the steps, 2 runs (117 atoms): 970 to 2,351 s each on 16 vCPUs (AMD EPYC, Intel Xeon).", "rev-vdW-DF2 relaxation of a slab in our DFT code (108 atoms): 56 s on 16 vCPUs (AMD EPYC).", "rev-vdW-DF2 single point on a slab in our DFT code, with a search for lower electronic states, 2 runs (108 atoms): 31 to 1,487 s each on 16 vCPUs (AMD EPYC, Intel Xeon).", "r²SCAN+rVV10 single point on a slab in our DFT code, with a search for lower electronic states (108 atoms): 227 s on 16 vCPUs (AMD EPYC).", "optB88-vdW single point on a slab in our DFT code, with a search for lower electronic states (108 atoms): 95 s on 16 vCPUs (Intel Xeon).", "RPBE single point on a slab in our DFT code, with a search for lower electronic states (108 atoms): 122 s on 16 vCPUs (Intel Xeon).", "searches for saddles and their ends with a learned potential, and not DFT (117 atoms): 30 s on one shared H100.", "rev-vdW-DF2 single point on a slab in our DFT code, with a search for lower electronic states (117 atoms): 470 s on 32 vCPUs (Intel Xeon).", "r²SCAN+rVV10 single point on a slab in our DFT code, with a search for lower electronic states (117 atoms): 7,298 s on 32 vCPUs (Intel Xeon).", "optB88-vdW single point on a slab in our DFT code, with a search for lower electronic states (117 atoms): 595 s on 32 vCPUs (AMD EPYC).", "RPBE single point on a slab in our DFT code, with a search for lower electronic states (117 atoms): 293 s on 32 vCPUs (AMD EPYC).", "rev-vdW-DF2 force constants of an adsorbate by finite differences in our DFT code, 2 runs (117 atoms): 1,392 to 1,624 s each on 16 vCPUs (AMD EPYC, Intel Xeon)."]}